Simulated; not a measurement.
{"formula": "Fe3(P2O7)2", "space_group": "P2_1/c", "property": "band gap", "method": {"name": "HSE06, without phonons or spin–orbit coupling", "program": "dft", "known_error": "In our tests on 44 magnetic insulators of 3d metals, HSE06 missed the measured gap, mostly an edge of absorption, by 0.7 eV on average, and was usually too wide."}, "notes": ["Those differ slightly, which adds to the error of any difference between the runs, and can by itself fail a check.", "Whether the gap is direct is judged in the zone of the magnetic cell, which is twice as large as the crystal's primitive cell and folds its bands.", "The remaining notes are on the crystal's structure and ground state.", "r²SCAN+U can choose the wrong magnetic order, or give one to a crystal that really has none."], "caution": "The crystal's structure or ground state is in some doubt; see the notes after the results.", "structure": {"cell": {"a": 7.198, "b": 7.792, "c": 9.363, "beta": 110.41}, "sites": [["Fe", "2a", 0, 0, 0], ["Fe", "4e", 0.1961, 0.1311, 0.533], ["P", "4e", 0.1175, 0.7111, 0.8038], ["P", "4e", 0.4049, 0.0542, 0.2948], ["O", "4e", 0.0115, 0.2184, 0.8652], ["O", "4e", 0.0382, 0.5767, 0.8915], ["O", "4e", 0.1532, 0.6224, 0.3867], ["O", "4e", 0.2767, 0.1369, 0.1431], ["O", "4e", 0.3188, 0.6353, 0.7967], ["O", "4e", 0.3808, 0.1517, 0.4268], ["O", "4e", 0.381, 0.5206, 0.1871]], "relaxed_in": "r²SCAN+U (U = 2.5 eV on Fe)", "starting_structure": "a calculated one from the Materials Project"}, "values": {"band_gap_eV": 1.51, "gap_type": "direct", "least_direct_gap_eV": 1.51, "sizes_of_the_largest_moments_within_atomic_spheres_μB": {"Fe": 4.03}}, "ground_state": {"method": "r²SCAN+U", "program": "dft", "energy_above_hull_meV_per_atom": 22, "band_gap_eV": 1.01, "magnetic_order": "antiferromagnetic"}, "notes_on_the_results": {"notes": ["The remaining notes are on the crystal's structure and ground state.", "The crystal lies 22 meV per atom above another structure of this formula, one from the Materials Project in space group Pnma."]}, "run_times": {"this_property": ["HSE06 single point with band energies (84 atoms, 9 k-points, bands at 2 k-points, spin-polarised): 2.2 min on 32 vCPUs (AMD EPYC).", "PBEsol+U single point, 2 runs (84 atoms, 3 k-points, spin-polarised): 25 to 26 s each on 4 vCPUs.", "PBEsol+U search for the lowest filling of the orbitals (84 atoms, 3 k-points, spin-polarised, light settings): 1.9 min on 4 vCPUs (Intel Xeon 6975P-C).", "HSE06 single point with band energies (84 atoms, 9 k-points, bands at 2 k-points, spin-polarised): 38 min on 32 vCPUs (AMD EPYC).", "Together these used 21 vCPU-hours."]}}